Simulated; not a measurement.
{"material": "amorphous ZrO₂", "defect": "interstitial O", "method": "These results are calculated by density functional theory, in the hybrid HSE06 unless a key names another functional. The film is modelled by 6 periodic cells, with no surface, which were chosen from 12 for a low energy and a wide gap. First the learned potential PET-MAD-S 1.6 quenched them from the melt at about 70 K/ps, with springs to keep hot anions from pairing. r²SCAN then aged each by keeping whichever of over 100 local disturbances lowered it, and r²SCAN+rVV10 relaxed it to zero stress. Plain r²SCAN then relaxed its atoms once more. Each site is a random hollow of a cell. The film only relaxes about the defect, and isn't melted or annealed with it. The search can move the defect by a bond or more, and to another place at each charge. Our plane-wave PAW DFT code relaxed each charge at fixed volume and spin, first in r²SCAN (500 eV) from distorted starts and from the neighbouring charges' structures, and then in HSE06 (450 eV) from the best of those, at Γ. Spin–orbit coupling and zero-point motion are left out. Charged cells have Kumagai and Oba's correction, and vertical levels that of Gake et al., both in our own code, with the film's dielectric constants from perturbation theory in r²SCAN, at Γ in one to three of its cells.", "known_error": "In our tests, mostly on vacancies, H and main-group guests in oxides and nitrides, a site's thermodynamic level in HSE06 moved by 0.05 eV in VASP at the same structures (root mean square), by 0.2 in a cell four times as large, and by 0.2 with 60% more starts, which moved a mean of six sites by 0.1. Most hardly moved, and a few by 1 eV or more. Those starts moved HSE06's vertical levels by 0.4 eV, and formation energies in both HSE06 and r²SCAN by 0.2, apart from two sites in Si₃N₄. Where we compared them, HSE06's gaps of such cells lay from about 1.5 eV under measured ones (SiO₂ and AlN) to about 1 over (Nb₂O₅), so whether a level near an edge is in a real film's gap isn't settled.", "check_against_measurements": "In HSE06, eleven vertical levels in amorphous oxides were 0.9 eV from measured absorption, photoemission and detrapping energies (root mean square), which misses our bar of 0.6, though an absorption also has the attraction that these leave out. The error in a change was 1.2 eV, against 2.1 for predicting none. HSE06's thermodynamic levels in two silicate glasses failed against redox potentials in melts: under 80% of pairs were in order, and changes were worse than predicting none. A melt compensates each charge and these cells don't, and the errors follow the defect's charge, by about 1 eV for each unit.", "definitions": "A level is the Fermi level at which two relaxed charges are equal in energy, whatever barrier lies between them. A vertical level keeps the atoms of its first charge, and has no attraction between electron and hole. Each method's edges are its own highest filled and lowest empty levels of the same cell with nothing added. They can be tail states, and they and the film's own traps can lie on the miscoordinated atoms that a fast quench leaves. U is the level at which a charge gains an electron less that at which it loses one. It is given only at sites where every carrier is on or beside the defect, so its mean needn't be the difference of the mean levels. A carrier counts as spread if under about half of it lies in a sphere of 15 atoms' volume. So small a cell can't hold a shallow, hydrogen-like state. A state with no unpaired electron is spin-restricted. Each method has its own state of each charge, which is the lowest that it found, except that one with a spread carrier has to be 0.7 eV lower to count, and one with a carrier trapped elsewhere 0.5 eV. Charges that weren't tried can be lower, as the film itself can trap further carriers. A bond is any contact within 0.45 Å of the covalent radii's sum that no third atom bridges at over 80°. Formation energies have the Fermi level at the method's own valence edge, and exchange atoms with O₂ molecules. They leave out what the glass itself gained, where undoing the defect shows a gain. An atom's spin or share is that in its Voronoi cell.", "charges_tried": ["+1", "0", "−1", "−2"], "site": "1 of 6", "place_angstrom": [1.74, 2.9, 1.62], "the_host_cells_atoms_by_number_of_bonds_in_r2scan": {"O": {"2": 1, "3": 48, "4": 23}, "Zr": {"5": 1, "6": 12, "7": 23}}, "structure_before_relaxing_made_from_the_r2scan_host": {"lattice_angstrom": [[10.781, -0.243, 0.271], [-0.239, 11.402, 0.036], [0.272, 0.034, 10.858]], "positions_angstrom": {"O1": [11.08, 0.84, 10.55], "O2": [0.97, 1.37, 7.25], "O3": [10.12, 6.13, 8.56], "O4": [5.57, 4.63, 1.1], "O5": [1.54, 9.35, 1.35], "O6": [9.0, 8.12, 9.72], "O7": [5.75, 11.24, 7.45], "O8": [2.54, 5.81, 5.42], "O9": [9.94, 6.13, 0.72], "O10": [10.01, 3.56, 1.99], "O11": [0.52, 10.02, 9.43], "O12": [8.1, 4.27, 5.64], "O13": [11.04, 8.69, 3.85], "O14": [5.45, 4.95, 3.89], "O15": [10.36, 9.97, 7.36], "O16": [4.99, 7.62, 0.93], "O17": [-0.52, 7.84, 6.15], "O18": [5.62, 1.86, 1.36], "O19": [8.41, 4.07, 10.84], "O20": [6.07, 11.73, 3.92], "O21": [2.15, 5.17, 8.2], "O22": [10.06, 2.67, 4.63], "O23": [7.68, 6.67, 6.72], "O24": [0.89, 3.88, 10.21], "O25": [4.41, 1.62, 6.08], "O26": [2.54, 5.73, 0.32], "O27": [3.29, 10.88, 4.7], "O28": [9.12, -0.2, 4.6], "O29": [1.23, 0.35, 2.14], "O30": [2.76, -0.11, 10.47], "O31": [3.28, 3.02, 0.6], "O32": [5.83, 7.79, 3.59], "O33": [5.27, 1.02, 9.83], "O34": [-0.43, 5.56, 4.37], "O35": [0.93, 6.89, 2.11], "O36": [8.14, 5.87, 2.97], "O37": [4.39, 6.22, 8.71], "O38": [1.71, 8.08, 8.19], "O39": [9.53, 9.22, 1.45], "O40": [6.79, 6.54, 9.44], "O41": [3.18, 8.34, 5.77], "O42": [7.19, 1.91, 5.92], "O43": [7.02, 2.24, 8.62], "O44": [8.09, 4.61, 8.17], "O45": [1.83, 4.36, 2.76], "O46": [7.95, 9.43, 6.35], "O47": [5.34, 3.95, 9.29], "O48": [3.11, 2.7, 8.68], "O49": [8.62, 0.52, 7.54], "O50": [9.14, 12.41, 2.06], "O51": [3.34, 8.42, 10.37], "O52": [5.46, 3.86, 6.73], "O53": [7.6, 7.27, 0.99], "O54": [1.35, 13.51, 4.16], "O55": [4.26, 8.84, 8.1], "O56": [7.71, 1.47, 0.09], "O57": [8.6, 8.17, 4.15], "O58": [2.2, 3.26, 6.22], "O59": [4.01, -0.4, 2.04], "O60": [6.9, -1.09, 1.78], "O61": [2.76, 11.06, 7.49], "O62": [4.19, 2.66, 3.62], "O63": [8.66, 10.75, 9.94], "O64": [9.89, 2.33, 8.91], "O65": [3.8, 6.16, 2.57], "O66": [6.35, 9.64, 9.93], "O67": [5.17, 6.74, 6.21], "O68": [7.3, 2.79, 3.3], "O69": [0.91, -0.24, 4.74], "O70": [3.38, 8.62, 3.16], "O71": [10.54, 3.9, 6.92], "O72": [5.75, 9.67, 5.21], "Zr73": [6.19, 6.28, 2.16], "Zr74": [4.95, 2.17, 7.93], "Zr75": [7.76, 9.18, 0.33], "Zr76": [7.16, 0.15, 9.12], "Zr77": [3.02, 6.83, 7.28], "Zr78": [8.75, 6.02, 10.06], "Zr79": [9.77, 7.43, 2.54], "Zr80": [0.27, 10.77, 0.55], "Zr81": [10.62, 0.96, 3.77], "Zr82": [2.57, 9.82, 9.11], "Zr83": [2.13, -1.22, 3.24], "Zr84": [5.73, 3.05, 4.8], "Zr85": [5.13, 9.99, 3.16], "Zr86": [10.4, 0.12, 8.64], "Zr87": [6.22, 5.5, 7.68], "Zr88": [3.86, 4.08, 2.33], "Zr89": [1.07, 3.33, 8.03], "Zr90": [9.64, 2.4, 0.26], "Zr91": [5.27, 7.92, 9.79], "Zr92": [7.38, -0.11, 5.74], "Zr93": [3.96, 6.89, 4.46], "Zr94": [7.01, 7.96, 5.35], "Zr95": [8.51, 2.8, 7.26], "Zr96": [2.76, 7.63, 1.37], "Zr97": [10.51, 8.19, 8.39], "Zr98": [3.4, 4.5, 9.7], "Zr99": [1.14, 4.1, 4.72], "Zr100": [0.68, 5.1, 1.08], "Zr101": [4.07, 1.07, 11.47], "Zr102": [4.12, 10.05, 6.43], "Zr103": [8.82, 4.11, 3.72], "Zr104": [6.63, 3.13, 10.69], "Zr105": [2.4, 1.22, 5.74], "Zr106": [7.3, 1.0, 2.21], "Zr107": [9.49, 5.68, 6.56], "Zr108": [9.9, 9.42, 5.4], "O109": [1.74, 2.9, 1.62]}}, "gap_in_hse06_ev": 5.28, "gap_in_r2scan_ev": 4.11, "levels": [{"charges": "+1/0", "above_valence_edge_in_hse06_ev": 1.48, "below_conduction_edge_in_hse06_ev": 3.8, "above_valence_edge_in_r2scan_ev": 0.67}, {"charges": "0/−1", "above_valence_edge_in_hse06_ev": 2.2, "below_conduction_edge_in_hse06_ev": 3.08, "above_valence_edge_in_r2scan_ev": 1.26}, {"charges": "−1/−2", "above_valence_edge_in_hse06_ev": 1.18, "below_conduction_edge_in_hse06_ev": 4.1, "above_valence_edge_in_r2scan_ev": 0.59}, {"charges": "0/−2", "above_valence_edge_in_hse06_ev": 1.69, "below_conduction_edge_in_hse06_ev": 3.59, "above_valence_edge_in_r2scan_ev": 0.93}], "vertical_levels": [{"from_charge": "+1", "to_charge": "0", "above_valence_edge_in_hse06_ev": 3.13, "below_conduction_edge_in_hse06_ev": 2.15}, {"from_charge": "−1", "to_charge": "−2", "above_valence_edge_in_hse06_ev": 3.67, "below_conduction_edge_in_hse06_ev": 1.61}], "u_by_charge_in_hse06_ev": {"0": 0.72, "−1": -1.01}, "states_in_hse06": [{"charge": "+1", "unpaired_electrons": 1, "carriers": "on or beside the defect", "lowest_of_the_charges_tried_at_fermi_levels": "below 1.48 eV", "formation_energy_in_hse06_ev": -0.59, "formation_energy_in_r2scan_ev": 0.2, "correction_included_in_hse06_ev": 0.15, "bonds_of_the_added_O": "O at 1.29, Zr at 2.30, Zr at 2.52 Å", "O_atoms_that_moved_over_1.2_angstrom_and_may_have_moved_the_defect": 1, "new_bonds_between_anions": ["O54–O109 at 1.29 Å"], "atoms_with_most_spin": [{"atom": "O109", "spin": 0.57}, {"atom": "O54", "spin": 0.36, "from_the_added_atom_angstrom": 1.3, "bonds": "O at 1.29, Zr at 2.44, Zr at 2.54, Zr at 2.60 Å"}], "other_minima": [{"uncorrected_energy_over_this_in_hse06_ev": 0.46, "unpaired_electrons": 1}, {"uncorrected_energy_over_this_in_hse06_ev": 0.54, "unpaired_electrons": 1, "carriers": "some trapped elsewhere in the film"}], "unpaired_electrons_tried_in_either_method": [1, 3], "starts": {"HSE06": 3, "r²SCAN": 26}, "largest_force_ev_per_angstrom": 0.021, "relaxed_positions_of_atoms_that_moved_over_0.15_angstrom": {"O2": [1.02, 1.31, 7.45], "O9": [10.04, 6.22, 0.57], "O10": [10.11, 3.57, 1.84], "O12": [8.24, 4.19, 5.53], "O14": [6.13, 5.6, 4.16], "O21": [2.17, 5.14, 8.05], "O22": [10.51, 2.68, 4.42], "O25": [4.27, 1.23, 6.32], "O26": [2.66, 5.62, 0.37], "O29": [1.1, 0.24, 2.16], "O31": [3.36, 3.0, 0.37], "O32": [5.85, 7.99, 3.48], "O34": [-0.26, 5.54, 4.48], "O36": [8.54, 5.83, 2.85], "O48": [3.17, 2.75, 8.52], "O54": [1.92, 13.47, 3.77], "O58": [2.02, 3.03, 6.03], "O61": [2.51, 10.8, 7.39], "O62": [4.49, 3.48, 3.85], "O65": [3.94, 6.08, 2.66], "O68": [7.48, 2.91, 3.27], "Zr84": [6.18, 3.59, 4.79], "Zr88": [3.8, 4.06, 2.11], "Zr93": [4.09, 6.97, 4.47], "Zr99": [1.38, 4.31, 4.63], "Zr100": [0.69, 5.15, 0.91], "Zr103": [9.12, 4.12, 3.64], "Zr105": [2.34, 0.99, 5.91], "O109": [2.89, 2.02, 2.68]}}, {"charge": "0", "unpaired_electrons": 0, "carriers": "on or beside the defect", "lowest_of_the_charges_tried_at_fermi_levels": "above 1.48 eV and below 1.69 eV", "formation_energy_in_hse06_ev": 0.89, "formation_energy_in_r2scan_ev": 0.87, "bonds_of_the_added_O": "O at 1.45, Zr at 2.09, Zr at 2.21 Å", "new_bonds_between_anions": ["O31–O109 at 1.45 Å"], "other_minima": [{"uncorrected_energy_over_this_in_hse06_ev": 0.11, "unpaired_electrons": 0}, {"uncorrected_energy_over_this_in_hse06_ev": 0.2, "unpaired_electrons": 0}], "unpaired_electrons_tried_in_either_method": [0, 2], "starts": {"HSE06": 3, "r²SCAN": 30}, "largest_force_ev_per_angstrom": 0.045, "relaxed_positions_of_atoms_that_moved_over_0.15_angstrom": {"O4": [5.62, 4.58, 1.25], "O7": [5.85, 11.1, 7.45], "O14": [5.97, 5.4, 4.12], "O22": [10.19, 2.7, 4.51], "O25": [4.26, 1.26, 6.38], "O26": [2.62, 5.58, 0.4], "O31": [3.56, 3.04, 0.3], "O32": [5.86, 7.93, 3.5], "O36": [8.37, 5.89, 2.86], "O61": [2.49, 10.81, 7.4], "O62": [4.38, 3.16, 3.8], "O65": [3.9, 6.04, 2.66], "Zr84": [6.06, 3.47, 4.79], "Zr88": [3.74, 4.03, 2.22], "Zr98": [3.36, 4.62, 9.56], "Zr101": [4.14, 0.87, 11.45], "Zr103": [8.97, 4.15, 3.66], "O109": [2.63, 2.41, 1.22]}}, {"charge": "−1", "unpaired_electrons": 1, "carriers": "on or beside the defect", "formation_energy_in_hse06_ev": 3.09, "formation_energy_in_r2scan_ev": 2.13, "correction_included_in_hse06_ev": 0.0, "bonds_of_the_added_O": "Zr at 2.03, Zr at 2.18 Å", "atoms_with_most_spin": [{"atom": "O109", "spin": 0.72}, {"atom": "O31", "spin": 0.25, "from_the_added_atom_angstrom": 2.1, "bonds": "Zr at 2.11, Zr at 2.15, Zr at 2.23, Zr at 2.38 Å"}], "other_minima": [{"uncorrected_energy_over_this_in_hse06_ev": -0.14, "unpaired_electrons": 1, "carriers": "some trapped elsewhere in the film"}, {"uncorrected_energy_over_this_in_hse06_ev": 0.39, "unpaired_electrons": 1}, {"uncorrected_energy_over_this_in_hse06_ev": 2.72, "unpaired_electrons": 1, "carriers": "some trapped elsewhere in the film"}], "unpaired_electrons_tried_in_either_method": [1], "starts": {"HSE06": 4, "r²SCAN": 24}, "largest_force_ev_per_angstrom": 0.022, "relaxed_positions_of_atoms_that_moved_over_0.15_angstrom": {"O4": [5.69, 4.58, 1.3], "O14": [5.98, 5.44, 4.14], "O22": [10.18, 2.7, 4.52], "O25": [4.26, 1.24, 6.34], "O26": [2.62, 5.54, 0.4], "O29": [1.13, 0.17, 2.21], "O31": [3.87, 3.13, 0.22], "O32": [5.84, 7.95, 3.51], "O36": [8.38, 5.9, 2.87], "O47": [5.47, 4.08, 9.2], "O61": [2.49, 10.8, 7.41], "O62": [4.38, 3.2, 3.78], "O65": [3.89, 6.03, 2.66], "Zr84": [6.05, 3.49, 4.75], "Zr88": [3.69, 3.98, 2.14], "Zr98": [3.5, 4.56, 9.58], "Zr103": [8.98, 4.15, 3.66], "O109": [2.55, 2.23, 1.54]}}, {"charge": "−2", "unpaired_electrons": 0, "lowest_of_the_charges_tried_at_fermi_levels": "above 1.69 eV", "formation_energy_in_hse06_ev": 4.27, "formation_energy_in_r2scan_ev": 2.72, "correction_included_in_hse06_ev": 0.05, "bonds_of_the_added_O": "Zr at 2.00, Zr at 2.10, Zr at 2.25 Å", "O_atoms_that_moved_over_1.2_angstrom_and_may_have_moved_the_defect": 3, "other_minima": [{"uncorrected_energy_over_this_in_hse06_ev": 0.66, "unpaired_electrons": 0}], "unpaired_electrons_tried_in_either_method": [0], "starts": {"HSE06": 3, "r²SCAN": 13}, "largest_force_ev_per_angstrom": 0.015, "relaxed_positions_of_atoms_that_moved_over_0.15_angstrom": {"O4": [5.66, 4.62, 1.22], "O5": [1.34, 9.23, 1.37], "O7": [5.89, 10.92, 7.26], "O8": [2.19, 5.79, 5.53], "O9": [10.19, 6.41, 0.95], "O10": [9.97, 3.75, 1.99], "O13": [11.53, 8.71, 4.08], "O14": [4.73, 4.58, 4.24], "O18": [5.67, 1.93, 1.04], "O19": [8.54, 4.31, 10.8], "O20": [6.31, 11.65, 3.79], "O23": [7.51, 6.58, 6.31], "O28": [9.32, -0.19, 4.63], "O32": [5.63, 7.11, 4.03], "O33": [5.12, 0.71, 9.59], "O35": [1.31, 6.83, 2.35], "O36": [7.76, 5.91, 3.29], "O39": [9.53, 9.44, 1.37], "O40": [6.79, 6.63, 9.16], "O46": [8.08, 9.3, 6.0], "O50": [9.22, 12.54, 2.09], "O51": [3.37, 8.6, 10.37], "O52": [5.65, 3.71, 6.79], "O53": [7.5, 7.09, 0.72], "O56": [7.89, 1.82, 0.16], "O57": [9.14, 8.21, 3.9], "O59": [6.79, -0.63, 1.31], "O60": [7.06, -2.76, 2.51], "O61": [2.87, 10.96, 7.34], "O62": [4.36, 2.29, 3.33], "O65": [3.93, 6.12, 2.46], "O66": [6.43, 9.49, 9.83], "O67": [4.7, 6.32, 6.35], "O69": [1.05, -0.19, 4.77], "O70": [3.57, 8.71, 3.02], "O72": [5.84, 9.52, 4.96], "Zr73": [6.12, 6.46, 2.13], "Zr75": [7.68, 9.16, 0.5], "Zr76": [7.07, -0.02, 8.98], "Zr78": [8.63, 6.17, 9.97], "Zr79": [10.5, 7.85, 2.43], "Zr80": [0.29, 10.92, 0.48], "Zr83": [2.36, -1.1, 3.24], "Zr84": [5.62, 2.83, 4.79], "Zr85": [5.36, 10.01, 2.93], "Zr87": [6.13, 5.51, 7.52], "Zr90": [9.74, 2.56, 0.28], "Zr92": [7.48, -0.24, 5.61], "Zr93": [3.76, 6.59, 4.45], "Zr94": [7.35, 7.87, 4.71], "Zr96": [2.92, 7.67, 1.33], "Zr100": [0.74, 5.22, 1.2], "Zr102": [4.22, 9.84, 6.26], "Zr104": [6.77, 3.35, 10.66], "Zr106": [7.38, 1.17, 2.08], "Zr108": [10.1, 9.42, 5.41], "O109": [4.04, -0.36, 1.92]}}]}